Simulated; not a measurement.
{"material": "amorphous La₀.₆Ba₀.₄O₁.₃ on 4H-SiC", "family": "amorphous insulators on GaN and silicon carbide", "design": {"channel": "4H-SiC", "host": "La", "guest": "Ba", "share": 0.4, "nitrogen": 0}, "what": "one periodic stack of amorphous La₀.₆Ba₀.₄O₁.₃ and 4H-SiC(0001), with two interfaces", "formula": "Ba15La22C120H24O60Si120", "method": "Quenched from the melt with the learned potential PET-MAD, and partly relaxed in r²SCAN with the channel's inner planes held. The barriers use this stack's line-up, HSE06 edges for the channel, and dielectric-dependent PBE0 edges for the vibrating glass. The channel is two mirrored halves, whose backs are capped with hydrogen and face each other across a gap.", "check_against_measurements": {"summary": "Barriers for holes were compared with 18 photoemission values from three groups, mostly of simple oxides on GaN. A change of insulator within one group's values was 0.63 eV off, against 1.03 eV for predicting no change, but among the metal oxides alone it was hardly better than predicting no change. Barriers for electrons failed the same check (1.6 eV off, no better than no change), and oxynitrides, the interface's own dipole and the other properties are unchecked.", "properties": {"barrier for holes": {"bar": "missed, with an error in a change of 0.63 eV, where 0.5 was allowed and predicting no change gives 1.03", "least_change_taken_as_resolved": "0.65 eV"}}, "failed": {"barrier for electrons": "an error in a change of 1.63 eV, against a bar of 0.50 and 1.60 for predicting no change"}}, "caveats": ["The hybrid's gaps of these glasses can miss those of real films by about 2 eV either way. Silica's is 9.9 eV against a measured 8.9 (Afanas'ev and Stesmans, 2000), and MgO's barriers on GaN are 2.3 eV for holes and 0.1 for electrons, against a measured 1.2 and 2.8 (Supardan and colleagues, 2019)."], "caution": "Some of these results are doubtful; see the notes after them.", "quench_ps": 13.8, "barriers_ev": {"electrons": -0.336, "holes": 1.711}, "r2scan_gap_at_one_k_point_ev": 2.011, "largest_force_left_ev_angstrom": 0.352, "structure_from_learned_potential": {"lattice_angstrom": [[9.228, 5.328, 0.0], [-9.228, 5.328, 0.0], [0.0, 0.0, 49.34]], "sites_fractional": [["Si", 0.0009, 0.5009, 0.5575], ["Si", 0.1638, 0.8347, 0.5568], ["Si", 0.998, 0.9996, 0.5565], ["Si", 0.1661, 0.3289, 0.5559], ["Si", 0.3326, 0.6636, 0.5557], ["Si", 0.3348, 0.1677, 0.5559], ["Si", 0.5006, 0.4993, 0.5466], ["Si", 0.6582, 0.8286, 0.5553], ["Si", 0.4918, 0.9914, 0.5553], ["Si", 0.6684, 0.3354, 0.5574], ["Si", 0.8329, 0.6689, 0.5562], ["Si", 0.828, 0.1617, 0.5576], ["C", 0.1659, 0.6667, 0.5438], ["C", 0.3302, 0.9996, 0.5428], ["C", 0.1662, 0.1646, 0.5429], ["C", 0.3312, 0.4969, 0.542], ["C", 0.4956, 0.8292, 0.5417], ["C", 0.5021, 0.3323, 0.5424], ["C", 0.6673, 0.6672, 0.5417], ["C", 0.8294, 0.9973, 0.5437], ["C", 0.6629, 0.1647, 0.5443], ["C", 0.8341, 0.5009, 0.5439], ["C", 0.998, 0.8337, 0.5431], ["C", 0.9979, 0.3312, 0.5444], ["Si", 0.1662, 0.667, 0.5051], ["Si", 0.3321, 0.9994, 0.5047], ["Si", 0.1659, 0.1655, 0.5047], ["Si", 0.332, 0.4995, 0.5034], ["Si", 0.4991, 0.833, 0.5041], ["Si", 0.5006, 0.3321, 0.5036], ["Si", 0.6679, 0.6678, 0.5033], ["Si", 0.8328, 0.0001, 0.505], ["Si", 0.6665, 0.1665, 0.5053], ["Si", 0.8341, 0.5001, 0.5051], ["Si", 0.0001, 0.8336, 0.5048], ["Si", 0.999, 0.3326, 0.5053], ["C", 0.1667, 0.5, 0.4917], ["C", 0.3333, 0.8333, 0.4917], ["C", 0.1667, 1.0, 0.4917], ["C", 0.3333, 0.3333, 0.4917], ["C", 0.5, 0.6667, 0.4917], ["C", 0.5, 0.1667, 0.4917], ["C", 0.6667, 0.5, 0.4917], ["C", 0.8333, 0.8333, 0.4917], ["C", 0.6667, 1.0, 0.4917], ["C", 0.8333, 0.3333, 0.4917], ["C", 0.0, 0.6667, 0.4917], ["C", 0.0, 0.1667, 0.4917], ["Si", 0.1667, 0.5, 0.4534], ["Si", 0.3333, 0.8333, 0.4534], ["Si", 0.1667, 1.0, 0.4534], ["Si", 0.3333, 0.3333, 0.4534], ["Si", 0.5, 0.6667, 0.4534], ["Si", 0.5, 0.1667, 0.4534], ["Si", 0.6667, 0.5, 0.4534], ["Si", 0.8333, 0.8333, 0.4534], ["Si", 0.6667, 1.0, 0.4534], ["Si", 0.8333, 0.3333, 0.4534], ["Si", 0.0, 0.6667, 0.4534], ["Si", 0.0, 0.1667, 0.4534], ["C", 0.1667, 0.6667, 0.4406], ["C", 0.3333, 0.0, 0.4406], ["C", 0.1667, 0.1667, 0.4406], ["C", 0.3333, 0.5, 0.4406], ["C", 0.5, 0.8333, 0.4406], ["C", 0.5, 0.3333, 0.4406], ["C", 0.6667, 0.6667, 0.4406], ["C", 0.8333, 0.0, 0.4406], ["C", 0.6667, 0.1667, 0.4406], ["C", 0.8333, 0.5, 0.4406], ["C", 0.0, 0.8333, 0.4406], ["C", 0.0, 0.3333, 0.4406], ["Si", 0.1667, 0.6667, 0.4023], ["Si", 0.3333, 0.0, 0.4023], ["Si", 0.1667, 0.1667, 0.4023], ["Si", 0.3333, 0.5, 0.4023], ["Si", 0.5, 0.8333, 0.4023], ["Si", 0.5, 0.3333, 0.4023], ["Si", 0.6667, 0.6667, 0.4023], ["Si", 0.8333, 0.0, 0.4023], ["Si", 0.6667, 0.1667, 0.4023], ["Si", 0.8333, 0.5, 0.4023], ["Si", 0.0, 0.8333, 0.4023], ["Si", 0.0, 0.3333, 0.4023], ["C", 1.0, 0.5, 0.3897], ["C", 0.1667, 0.8333, 0.3897], ["C", 0.0, 0.0, 0.3897], ["C", 0.1667, 0.3333, 0.3897], ["C", 0.3333, 0.6667, 0.3897], ["C", 0.3333, 0.1667, 0.3897], ["C", 0.5, 0.5, 0.3897], ["C", 0.6667, 0.8333, 0.3897], ["C", 0.5, 1.0, 0.3897], ["C", 0.6667, 0.3333, 0.3897], ["C", 0.8333, 0.6667, 0.3897], ["C", 0.8333, 0.1667, 0.3897], ["Si", 1.0, 0.5, 0.3513], ["Si", 0.1667, 0.8333, 0.3513], ["Si", 0.0, 0.0, 0.3513], ["Si", 0.1667, 0.3333, 0.3513], ["Si", 0.3333, 0.6667, 0.3513], ["Si", 0.3333, 0.1667, 0.3513], ["Si", 0.5, 0.5, 0.3513], ["Si", 0.6667, 0.8333, 0.3513], ["Si", 0.5, 1.0, 0.3513], ["Si", 0.6667, 0.3333, 0.3513], ["Si", 0.8333, 0.6667, 0.3513], ["Si", 0.8333, 0.1667, 0.3513], ["C", 0.1667, 0.6667, 0.3385], ["C", 0.3333, 0.0, 0.3385], ["C", 0.1667, 0.1667, 0.3385], ["C", 0.3333, 0.5, 0.3385], ["C", 0.5, 0.8333, 0.3385], ["C", 0.5, 0.3333, 0.3385], ["C", 0.6667, 0.6667, 0.3385], ["C", 0.8333, 0.0, 0.3385], ["C", 0.6667, 0.1667, 0.3385], ["C", 0.8333, 0.5, 0.3385], ["C", 0.0, 0.8333, 0.3385], ["C", 0.0, 0.3333, 0.3385], ["H", 0.1667, 0.6667, 0.3168], ["H", 0.3333, 0.0, 0.3168], ["H", 0.1667, 0.1667, 0.3168], ["H", 0.3333, 0.5, 0.3168], ["H", 0.5, 0.8333, 0.3168], ["H", 0.5, 0.3333, 0.3168], ["H", 0.6667, 0.6667, 0.3168], ["H", 0.8333, 0.0, 0.3168], ["H", 0.6667, 0.1667, 0.3168], ["H", 0.8333, 0.5, 0.3168], ["H", 0.0, 0.8333, 0.3168], ["H", 0.0, 0.3333, 0.3168], ["Si", 0.0018, 0.5022, 0.9983], ["Si", 0.1704, 0.8355, 0.9977], ["Si", 0.0056, 0.0005, 0.9992], ["Si", 0.1726, 0.3301, 0.9988], ["Si", 0.3325, 0.6653, 0.9993], ["Si", 0.3363, 0.1675, 0.9999], ["Si", 0.4996, 0.5002, 0.0109], ["Si", 0.661, 0.8318, 0.9994], ["Si", 0.5029, 0.0045, 0.9996], ["Si", 0.6711, 0.3444, 0.9998], ["Si", 0.8341, 0.6703, 0.9993], ["Si", 0.8364, 0.1696, 0.9979], ["C", 0.168, 0.6681, 0.0118], ["C", 0.3351, 0.0011, 0.0124], ["C", 0.1694, 0.1658, 0.0129], ["C", 0.3323, 0.5002, 0.0136], ["C", 0.4984, 0.8343, 0.0125], ["C", 0.501, 0.3333, 0.0139], ["C", 0.6673, 0.6691, 0.0134], ["C", 0.8334, 0.9993, 0.011], ["C", 0.6707, 0.1731, 0.0116], ["C", 0.8371, 0.5054, 0.0126], ["C", 0.0026, 0.8337, 0.012], ["C", 0.0043, 0.3343, 0.0111], ["Si", 0.1667, 0.6675, 0.0503], ["Si", 0.3328, 0.9993, 0.0506], ["Si", 0.1663, 0.1658, 0.0509], ["Si", 0.3315, 0.5, 0.0522], ["Si", 0.4995, 0.8341, 0.0508], ["Si", 0.5001, 0.3318, 0.0524], ["Si", 0.6682, 0.6686, 0.0522], ["Si", 0.8335, 0.0005, 0.0502], ["Si", 0.6681, 0.168, 0.0504], ["Si", 0.8349, 0.5011, 0.0507], ["Si", 0.0012, 0.8333, 0.0505], ["Si", 0.0002, 0.333, 0.0501], ["C", 0.1667, 0.5, 0.0637], ["C", 0.3333, 0.8333, 0.0637], ["C", 0.1667, 1.0, 0.0637], ["C", 0.3333, 0.3333, 0.0637], ["C", 0.5, 0.6667, 0.0637], ["C", 0.5, 0.1667, 0.0637], ["C", 0.6667, 0.5, 0.0637], ["C", 0.8333, 0.8333, 0.0637], ["C", 0.6667, 1.0, 0.0637], ["C", 0.8333, 0.3333, 0.0637], ["C", 0.0, 0.6667, 0.0637], ["C", 0.0, 0.1667, 0.0637], ["Si", 0.1667, 0.5, 0.1021], ["Si", 0.3333, 0.8333, 0.1021], ["Si", 0.1667, 1.0, 0.1021], ["Si", 0.3333, 0.3333, 0.1021], ["Si", 0.5, 0.6667, 0.1021], ["Si", 0.5, 0.1667, 0.1021], ["Si", 0.6667, 0.5, 0.1021], ["Si", 0.8333, 0.8333, 0.1021], ["Si", 0.6667, 1.0, 0.1021], ["Si", 0.8333, 0.3333, 0.1021], ["Si", 0.0, 0.6667, 0.1021], ["Si", 0.0, 0.1667, 0.1021], ["C", 0.1667, 0.6667, 0.1148], ["C", 0.3333, 0.0, 0.1148], ["C", 0.1667, 0.1667, 0.1148], ["C", 0.3333, 0.5, 0.1148], ["C", 0.5, 0.8333, 0.1148], ["C", 0.5, 0.3333, 0.1148], ["C", 0.6667, 0.6667, 0.1148], ["C", 0.8333, 0.0, 0.1148], ["C", 0.6667, 0.1667, 0.1148], ["C", 0.8333, 0.5, 0.1148], ["C", 0.0, 0.8333, 0.1148], ["C", 0.0, 0.3333, 0.1148], ["Si", 0.1667, 0.6667, 0.1531], ["Si", 0.3333, 0.0, 0.1531], ["Si", 0.1667, 0.1667, 0.1531], ["Si", 0.3333, 0.5, 0.1531], ["Si", 0.5, 0.8333, 0.1531], ["Si", 0.5, 0.3333, 0.1531], ["Si", 0.6667, 0.6667, 0.1531], ["Si", 0.8333, 0.0, 0.1531], ["Si", 0.6667, 0.1667, 0.1531], ["Si", 0.8333, 0.5, 0.1531], ["Si", 0.0, 0.8333, 0.1531], ["Si", 0.0, 0.3333, 0.1531], ["C", 1.0, 0.5, 0.1657], ["C", 0.1667, 0.8333, 0.1657], ["C", 0.0, 0.0, 0.1657], ["C", 0.1667, 0.3333, 0.1657], ["C", 0.3333, 0.6667, 0.1657], ["C", 0.3333, 0.1667, 0.1657], ["C", 0.5, 0.5, 0.1657], ["C", 0.6667, 0.8333, 0.1657], ["C", 0.5, 1.0, 0.1657], ["C", 0.6667, 0.3333, 0.1657], ["C", 0.8333, 0.6667, 0.1657], ["C", 0.8333, 0.1667, 0.1657], ["Si", 1.0, 0.5, 0.2041], ["Si", 0.1667, 0.8333, 0.2041], ["Si", 0.0, 0.0, 0.2041], ["Si", 0.1667, 0.3333, 0.2041], ["Si", 0.3333, 0.6667, 0.2041], ["Si", 0.3333, 0.1667, 0.2041], ["Si", 0.5, 0.5, 0.2041], ["Si", 0.6667, 0.8333, 0.2041], ["Si", 0.5, 1.0, 0.2041], ["Si", 0.6667, 0.3333, 0.2041], ["Si", 0.8333, 0.6667, 0.2041], ["Si", 0.8333, 0.1667, 0.2041], ["C", 0.1667, 0.6667, 0.2169], ["C", 0.3333, 0.0, 0.2169], ["C", 0.1667, 0.1667, 0.2169], ["C", 0.3333, 0.5, 0.2169], ["C", 0.5, 0.8333, 0.2169], ["C", 0.5, 0.3333, 0.2169], ["C", 0.6667, 0.6667, 0.2169], ["C", 0.8333, 0.0, 0.2169], ["C", 0.6667, 0.1667, 0.2169], ["C", 0.8333, 0.5, 0.2169], ["C", 0.0, 0.8333, 0.2169], ["C", 0.0, 0.3333, 0.2169], ["H", 0.1667, 0.6667, 0.2386], ["H", 0.3333, 0.0, 0.2386], ["H", 0.1667, 0.1667, 0.2386], ["H", 0.3333, 0.5, 0.2386], ["H", 0.5, 0.8333, 0.2386], ["H", 0.5, 0.3333, 0.2386], ["H", 0.6667, 0.6667, 0.2386], ["H", 0.8333, 0.0, 0.2386], ["H", 0.6667, 0.1667, 0.2386], ["H", 0.8333, 0.5, 0.2386], ["H", 0.0, 0.8333, 0.2386], ["H", 0.0, 0.3333, 0.2386], ["La", 0.6496, 0.2125, 0.9361], ["O", 0.1786, 0.842, 0.9643], ["Ba", 0.1086, 0.409, 0.9311], ["O", 0.2457, 0.983, 0.841], ["O", 0.0027, 0.5032, 0.5912], ["O", 0.9639, 0.5312, 0.7189], ["Ba", 0.6947, 0.4557, 0.8713], ["O", 0.0553, 0.6613, 0.6516], ["O", 0.3608, 0.6516, 0.9035], ["O", 0.4572, 0.8499, 0.8494], ["O", 0.4274, 0.3224, 0.7649], ["O", 0.3317, 0.6423, 0.5881], ["O", 0.0248, 0.1295, 0.9088], ["O", 0.6627, 0.3694, 0.9675], ["O", 0.3148, 0.9729, 0.7668], ["La", 0.2772, 0.7594, 0.6206], ["La", 0.518, 0.9728, 0.7517], ["O", 0.6799, 0.1784, 0.8486], ["O", 0.7107, 0.6565, 0.6459], ["O", 0.6666, 0.3437, 0.5905], ["La", 0.1693, 0.2166, 0.6841], ["O", 0.3563, 0.1797, 0.9674], ["O", 0.0026, 0.9957, 0.6561], ["O", 0.2339, 0.8806, 0.9053], ["O", 0.4601, 0.2919, 0.8436], ["La", 0.585, 0.7799, 0.8812], ["O", 0.0459, 0.3655, 0.8513], ["Ba", 0.5352, 0.5417, 0.9461], ["O", 0.1995, 0.4058, 0.718], ["O", 0.3633, 0.9916, 0.6455], ["Ba", 0.919, 0.7537, 0.685], ["O", 0.3477, 0.1899, 0.7088], ["La", 0.795, 0.8364, 0.7508], ["O", 0.4568, 0.2025, 0.9092], ["O", 0.8133, 0.6769, 0.967], ["O", 0.1609, 0.8413, 0.5898], ["La", 0.1886, 0.0966, 0.7501], ["La", 0.1406, 0.5529, 0.6861], ["La", 0.0138, 0.3248, 0.6195], ["O", 0.041, 0.3246, 0.6667], ["O", 0.961, 0.7952, 0.7716], ["La", 0.1141, 0.7223, 0.7504], ["O", 0.9995, 0.005, 0.5897], ["O", 0.655, 0.9553, 0.6475], ["O", 0.6373, 0.803, 0.5874], ["O", 0.1149, 0.5276, 0.7748], ["O", 0.6434, 0.8121, 0.9666], ["O", 0.6645, 0.6585, 0.7208], ["Ba", 0.9065, 0.4121, 0.8138], ["O", 0.3197, 0.612, 0.6512], ["O", 0.8207, 0.1555, 0.5912], ["La", 0.8625, 0.1893, 0.8766], ["O", 0.2031, 0.3334, 0.9668], ["La", 0.8311, 0.9766, 0.9387], ["Ba", 0.5423, 0.717, 0.6788], ["O", 0.2884, 0.2697, 0.6451], ["La", 0.797, 0.8793, 0.6209], ["Ba", 0.4349, 0.4821, 0.6139], ["O", 0.6379, 0.1527, 0.7854], ["Ba", 0.1838, 0.6755, 0.8625], ["La", 0.3523, 0.988, 0.693], ["Ba", 0.7925, 0.1353, 0.6823], ["La", 0.218, 0.0719, 0.9318], ["Ba", 0.99, 0.862, 0.8228], ["O", 0.1324, 0.8966, 0.7162], ["Ba", 0.1989, 0.2353, 0.8462], ["O", 0.345, 0.7798, 0.7186], ["O", 0.3305, 0.6458, 0.9666], ["Ba", 0.5998, 0.375, 0.7262], ["O", 0.8341, 0.1659, 0.9643], ["O", 0.5092, 0.0091, 0.9666], ["O", 0.927, 0.6095, 0.8423], ["O", 0.6069, 0.8388, 0.776], ["O", 0.179, 0.3329, 0.5887], ["O", 0.9478, 0.0619, 0.7309], ["La", 0.1927, 0.0513, 0.6215], ["O", 0.6423, 0.9841, 0.909], ["La", 0.638, 0.9791, 0.8189], ["La", 0.42, 0.1786, 0.8014], ["O", 0.0189, 0.0035, 0.9661], ["Ba", 0.9514, 0.6514, 0.9315], ["La", 0.4302, 0.0633, 0.8694], ["La", 0.8397, 0.5394, 0.6229], ["O", 0.8218, 0.6769, 0.5888], ["O", 0.5944, 0.1195, 0.7138], ["O", 0.1727, 0.1365, 0.7974], ["La", 0.5989, 0.1273, 0.6201], ["O", 0.7975, 0.3131, 0.6413], ["O", 0.472, 0.9647, 0.5878], ["Ba", 0.3664, 0.5381, 0.7575], ["O", 0.9976, 0.5041, 0.9655], ["O", 0.8361, 0.3607, 0.9056], ["Ba", 0.9628, 0.3148, 0.745], ["O", 0.6876, 0.6624, 0.9036], ["La", 0.3749, 0.8243, 0.9355], ["O", 0.7913, 0.9589, 0.849], ["O", 0.3545, 0.1878, 0.5884]]}, "structure_after_r2scan": {"lattice_angstrom": [[9.228, 5.328, 0.0], [-9.228, 5.328, 0.0], [0.0, 0.0, 49.34]], "sites_fractional": [["Si", 0.0007, 0.502, 0.5574], ["Si", 0.1638, 0.836, 0.5567], ["Si", 0.9988, 0.9995, 0.5563], ["Si", 0.1661, 0.3283, 0.5563], ["Si", 0.3318, 0.6651, 0.5557], ["Si", 0.3351, 0.1679, 0.5554], ["Si", 0.5006, 0.4995, 0.5459], ["Si", 0.6576, 0.8283, 0.5552], ["Si", 0.4915, 0.9918, 0.5554], ["Si", 0.6684, 0.3356, 0.5572], ["Si", 0.8326, 0.6687, 0.5559], ["Si", 0.8285, 0.1619, 0.5578], ["C", 0.1656, 0.6675, 0.5437], ["C", 0.3308, 1.0, 0.5426], ["C", 0.1663, 0.1651, 0.5428], ["C", 0.3312, 0.4973, 0.5424], ["C", 0.4956, 0.8299, 0.5418], ["C", 0.5024, 0.3332, 0.5421], ["C", 0.6666, 0.6668, 0.5416], ["C", 0.8297, 0.9973, 0.5438], ["C", 0.6631, 0.1648, 0.5444], ["C", 0.8338, 0.501, 0.5438], ["C", 0.998, 0.8336, 0.5429], ["C", 0.9984, 0.3319, 0.5446], ["Si", 0.1664, 0.6675, 0.5052], ["Si", 0.332, 0.9994, 0.5047], ["Si", 0.1658, 0.1653, 0.5048], ["Si", 0.3319, 0.4994, 0.5035], ["Si", 0.499, 0.8332, 0.5043], ["Si", 0.5007, 0.3323, 0.5034], ["Si", 0.6678, 0.6676, 0.5032], ["Si", 0.8325, 0.9999, 0.5052], ["Si", 0.6666, 0.1665, 0.5054], ["Si", 0.8343, 0.5001, 0.5052], ["Si", 0.0001, 0.8333, 0.5049], ["Si", 0.999, 0.3324, 0.5055], ["C", 0.1667, 0.5, 0.4917], ["C", 0.3333, 0.8333, 0.4917], ["C", 0.1667, 1.0, 0.4917], ["C", 0.3333, 0.3333, 0.4917], ["C", 0.5, 0.6667, 0.4917], ["C", 0.5, 0.1667, 0.4917], ["C", 0.6667, 0.5, 0.4917], ["C", 0.8333, 0.8333, 0.4917], ["C", 0.6667, 1.0, 0.4917], ["C", 0.8333, 0.3333, 0.4917], ["C", 0.0, 0.6667, 0.4917], ["C", 0.0, 0.1667, 0.4917], ["Si", 0.1667, 0.5, 0.4534], ["Si", 0.3333, 0.8333, 0.4534], ["Si", 0.1667, 1.0, 0.4534], ["Si", 0.3333, 0.3333, 0.4534], ["Si", 0.5, 0.6667, 0.4534], ["Si", 0.5, 0.1667, 0.4534], ["Si", 0.6667, 0.5, 0.4534], ["Si", 0.8333, 0.8333, 0.4534], ["Si", 0.6667, 1.0, 0.4534], ["Si", 0.8333, 0.3333, 0.4534], ["Si", 0.0, 0.6667, 0.4534], ["Si", 0.0, 0.1667, 0.4534], ["C", 0.1667, 0.6667, 0.4406], ["C", 0.3333, 0.0, 0.4406], ["C", 0.1667, 0.1667, 0.4406], ["C", 0.3333, 0.5, 0.4406], ["C", 0.5, 0.8333, 0.4406], ["C", 0.5, 0.3333, 0.4406], ["C", 0.6667, 0.6667, 0.4406], ["C", 0.8333, 0.0, 0.4406], ["C", 0.6667, 0.1667, 0.4406], ["C", 0.8333, 0.5, 0.4406], ["C", 0.0, 0.8333, 0.4406], ["C", 0.0, 0.3333, 0.4406], ["Si", 0.1667, 0.6667, 0.4023], ["Si", 0.3333, 0.0, 0.4023], ["Si", 0.1667, 0.1667, 0.4023], ["Si", 0.3333, 0.5, 0.4023], ["Si", 0.5, 0.8333, 0.4023], ["Si", 0.5, 0.3333, 0.4023], ["Si", 0.6667, 0.6667, 0.4023], ["Si", 0.8333, 0.0, 0.4023], ["Si", 0.6667, 0.1667, 0.4023], ["Si", 0.8333, 0.5, 0.4023], ["Si", 0.0, 0.8333, 0.4023], ["Si", 0.0, 0.3333, 0.4023], ["C", 1.0, 0.5, 0.3897], ["C", 0.1667, 0.8333, 0.3897], ["C", 0.0, 0.0, 0.3897], ["C", 0.1667, 0.3333, 0.3897], ["C", 0.3333, 0.6667, 0.3897], ["C", 0.3333, 0.1667, 0.3897], ["C", 0.5, 0.5, 0.3897], ["C", 0.6667, 0.8333, 0.3897], ["C", 0.5, 1.0, 0.3897], ["C", 0.6667, 0.3333, 0.3897], ["C", 0.8333, 0.6667, 0.3897], ["C", 0.8333, 0.1667, 0.3897], ["Si", 1.0, 0.5, 0.3513], ["Si", 0.1667, 0.8333, 0.3513], ["Si", 0.0, 0.0, 0.3513], ["Si", 0.1667, 0.3333, 0.3513], ["Si", 0.3333, 0.6667, 0.3513], ["Si", 0.3333, 0.1667, 0.3513], ["Si", 0.5, 0.5, 0.3513], ["Si", 0.6667, 0.8333, 0.3513], ["Si", 0.5, 1.0, 0.3513], ["Si", 0.6667, 0.3333, 0.3513], ["Si", 0.8333, 0.6667, 0.3513], ["Si", 0.8333, 0.1667, 0.3513], ["C", 0.1667, 0.6667, 0.3385], ["C", 0.3333, 0.0, 0.3385], ["C", 0.1667, 0.1667, 0.3385], ["C", 0.3333, 0.5, 0.3385], ["C", 0.5, 0.8333, 0.3385], ["C", 0.5, 0.3333, 0.3385], ["C", 0.6667, 0.6667, 0.3385], ["C", 0.8333, 0.0, 0.3385], ["C", 0.6667, 0.1667, 0.3385], ["C", 0.8333, 0.5, 0.3385], ["C", 0.0, 0.8333, 0.3385], ["C", 0.0, 0.3333, 0.3385], ["H", 0.1667, 0.6667, 0.3168], ["H", 0.3333, 0.0, 0.3168], ["H", 0.1667, 0.1667, 0.3168], ["H", 0.3333, 0.5, 0.3168], ["H", 0.5, 0.8333, 0.3168], ["H", 0.5, 0.3333, 0.3168], ["H", 0.6667, 0.6667, 0.3168], ["H", 0.8333, 0.0, 0.3168], ["H", 0.6667, 0.1667, 0.3168], ["H", 0.8333, 0.5, 0.3168], ["H", 0.0, 0.8333, 0.3168], ["H", 0.0, 0.3333, 0.3168], ["Si", 0.0007, 0.5002, 0.9982], ["Si", 0.1686, 0.8339, 0.9978], ["Si", 0.0043, 0.9993, 0.9992], ["Si", 0.1726, 0.3298, 0.999], ["Si", 0.3315, 0.6641, 0.9998], ["Si", 0.334, 0.1655, 0.9996], ["Si", 0.4986, 0.4983, 0.0106], ["Si", 0.6583, 0.8297, 0.9998], ["Si", 0.5005, 0.0018, 0.9996], ["Si", 0.6701, 0.3421, 0.9993], ["Si", 0.833, 0.669, 0.9993], ["Si", 0.8347, 0.1662, 0.9975], ["C", 0.1666, 0.6666, 0.0118], ["C", 0.3336, 0.9998, 0.0123], ["C", 0.1683, 0.1647, 0.013], ["C", 0.332, 0.4994, 0.0139], ["C", 0.497, 0.8332, 0.0129], ["C", 0.5001, 0.3319, 0.0136], ["C", 0.6663, 0.6673, 0.0136], ["C", 0.8323, 0.9975, 0.011], ["C", 0.6692, 0.1708, 0.0113], ["C", 0.8359, 0.5036, 0.0124], ["C", 0.0016, 0.8327, 0.012], ["C", 0.0028, 0.3323, 0.0109], ["Si", 0.1665, 0.6673, 0.0502], ["Si", 0.3325, 0.9991, 0.0505], ["Si", 0.166, 0.1653, 0.0508], ["Si", 0.3317, 0.4999, 0.0523], ["Si", 0.4991, 0.834, 0.0508], ["Si", 0.4998, 0.3315, 0.0521], ["Si", 0.6676, 0.6678, 0.0522], ["Si", 0.8331, 0.0, 0.0501], ["Si", 0.668, 0.168, 0.0501], ["Si", 0.8348, 0.5009, 0.0505], ["Si", 0.0011, 0.833, 0.0503], ["Si", 1.0, 0.3325, 0.0498], ["C", 0.1667, 0.5, 0.0637], ["C", 0.3333, 0.8333, 0.0637], ["C", 0.1667, 1.0, 0.0637], ["C", 0.3333, 0.3333, 0.0637], ["C", 0.5, 0.6667, 0.0637], ["C", 0.5, 0.1667, 0.0637], ["C", 0.6667, 0.5, 0.0637], ["C", 0.8333, 0.8333, 0.0637], ["C", 0.6667, 1.0, 0.0637], ["C", 0.8333, 0.3333, 0.0637], ["C", 0.0, 0.6667, 0.0637], ["C", 0.0, 0.1667, 0.0637], ["Si", 0.1667, 0.5, 0.1021], ["Si", 0.3333, 0.8333, 0.1021], ["Si", 0.1667, 1.0, 0.1021], ["Si", 0.3333, 0.3333, 0.1021], ["Si", 0.5, 0.6667, 0.1021], ["Si", 0.5, 0.1667, 0.1021], ["Si", 0.6667, 0.5, 0.1021], ["Si", 0.8333, 0.8333, 0.1021], ["Si", 0.6667, 1.0, 0.1021], ["Si", 0.8333, 0.3333, 0.1021], ["Si", 0.0, 0.6667, 0.1021], ["Si", 0.0, 0.1667, 0.1021], ["C", 0.1667, 0.6667, 0.1148], ["C", 0.3333, 0.0, 0.1148], ["C", 0.1667, 0.1667, 0.1148], ["C", 0.3333, 0.5, 0.1148], ["C", 0.5, 0.8333, 0.1148], ["C", 0.5, 0.3333, 0.1148], ["C", 0.6667, 0.6667, 0.1148], ["C", 0.8333, 0.0, 0.1148], ["C", 0.6667, 0.1667, 0.1148], ["C", 0.8333, 0.5, 0.1148], ["C", 0.0, 0.8333, 0.1148], ["C", 0.0, 0.3333, 0.1148], ["Si", 0.1667, 0.6667, 0.1531], ["Si", 0.3333, 0.0, 0.1531], ["Si", 0.1667, 0.1667, 0.1531], ["Si", 0.3333, 0.5, 0.1531], ["Si", 0.5, 0.8333, 0.1531], ["Si", 0.5, 0.3333, 0.1531], ["Si", 0.6667, 0.6667, 0.1531], ["Si", 0.8333, 0.0, 0.1531], ["Si", 0.6667, 0.1667, 0.1531], ["Si", 0.8333, 0.5, 0.1531], ["Si", 0.0, 0.8333, 0.1531], ["Si", 0.0, 0.3333, 0.1531], ["C", 1.0, 0.5, 0.1657], ["C", 0.1667, 0.8333, 0.1657], ["C", 0.0, 0.0, 0.1657], ["C", 0.1667, 0.3333, 0.1657], ["C", 0.3333, 0.6667, 0.1657], ["C", 0.3333, 0.1667, 0.1657], ["C", 0.5, 0.5, 0.1657], ["C", 0.6667, 0.8333, 0.1657], ["C", 0.5, 1.0, 0.1657], ["C", 0.6667, 0.3333, 0.1657], ["C", 0.8333, 0.6667, 0.1657], ["C", 0.8333, 0.1667, 0.1657], ["Si", 1.0, 0.5, 0.2041], ["Si", 0.1667, 0.8333, 0.2041], ["Si", 0.0, 0.0, 0.2041], ["Si", 0.1667, 0.3333, 0.2041], ["Si", 0.3333, 0.6667, 0.2041], ["Si", 0.3333, 0.1667, 0.2041], ["Si", 0.5, 0.5, 0.2041], ["Si", 0.6667, 0.8333, 0.2041], ["Si", 0.5, 1.0, 0.2041], ["Si", 0.6667, 0.3333, 0.2041], ["Si", 0.8333, 0.6667, 0.2041], ["Si", 0.8333, 0.1667, 0.2041], ["C", 0.1667, 0.6667, 0.2169], ["C", 0.3333, 0.0, 0.2169], ["C", 0.1667, 0.1667, 0.2169], ["C", 0.3333, 0.5, 0.2169], ["C", 0.5, 0.8333, 0.2169], ["C", 0.5, 0.3333, 0.2169], ["C", 0.6667, 0.6667, 0.2169], ["C", 0.8333, 0.0, 0.2169], ["C", 0.6667, 0.1667, 0.2169], ["C", 0.8333, 0.5, 0.2169], ["C", 0.0, 0.8333, 0.2169], ["C", 0.0, 0.3333, 0.2169], ["H", 0.1667, 0.6667, 0.2386], ["H", 0.3333, 0.0, 0.2386], ["H", 0.1667, 0.1667, 0.2386], ["H", 0.3333, 0.5, 0.2386], ["H", 0.5, 0.8333, 0.2386], ["H", 0.5, 0.3333, 0.2386], ["H", 0.6667, 0.6667, 0.2386], ["H", 0.8333, 0.0, 0.2386], ["H", 0.6667, 0.1667, 0.2386], ["H", 0.8333, 0.5, 0.2386], ["H", 0.0, 0.8333, 0.2386], ["H", 0.0, 0.3333, 0.2386], ["La", 0.6486, 0.1998, 0.9363], ["O", 0.175, 0.8389, 0.9644], ["Ba", 0.0951, 0.3885, 0.9318], ["O", 0.1953, 0.0164, 0.8479], ["O", 0.0015, 0.5065, 0.5911], ["O", 0.9619, 0.5301, 0.7209], ["Ba", 0.6841, 0.4336, 0.873], ["O", 0.0506, 0.6567, 0.6509], ["O", 0.3508, 0.6343, 0.9036], ["O", 0.4291, 0.8403, 0.8494], ["O", 0.6033, 0.4762, 0.7681], ["O", 0.3275, 0.6444, 0.5882], ["O", 0.0062, 0.1177, 0.9097], ["O", 0.6625, 0.3637, 0.9667], ["O", 0.3504, 0.0133, 0.7671], ["La", 0.2716, 0.7622, 0.6208], ["La", 0.5318, 0.9805, 0.7514], ["O", 0.6729, 0.1651, 0.8484], ["O", 0.7149, 0.6666, 0.6452], ["O", 0.6675, 0.344, 0.5903], ["La", 0.195, 0.2417, 0.6835], ["O", 0.3521, 0.1759, 0.9669], ["O", 0.014, 0.0189, 0.6557], ["O", 0.2196, 0.858, 0.9057], ["O", 0.4795, 0.3019, 0.8383], ["La", 0.5725, 0.7689, 0.8809], ["O", 0.0387, 0.3528, 0.8503], ["Ba", 0.5239, 0.5373, 0.947], ["O", 0.1975, 0.4087, 0.7179], ["O", 0.3607, 0.9939, 0.6463], ["Ba", 0.926, 0.7732, 0.6841], ["O", 0.3495, 0.1988, 0.7133], ["La", 0.7699, 0.7858, 0.7556], ["O", 0.451, 0.1791, 0.9077], ["O", 0.8108, 0.6778, 0.967], ["O", 0.1615, 0.8453, 0.5897], ["La", 0.1615, 0.0664, 0.7508], ["La", 0.1399, 0.557, 0.6862], ["La", 0.0145, 0.3323, 0.6194], ["O", 0.0486, 0.332, 0.6665], ["O", 0.9928, 0.8259, 0.7738], ["La", 0.1205, 0.7162, 0.7507], ["O", 0.0035, 0.0067, 0.5894], ["O", 0.6612, 0.9604, 0.6469], ["O", 0.6353, 0.8003, 0.5874], ["O", 0.1099, 0.5206, 0.7757], ["O", 0.635, 0.8058, 0.9672], ["O", 0.6881, 0.6727, 0.7155], ["Ba", 0.8981, 0.4025, 0.814], ["O", 0.3172, 0.6128, 0.6512], ["O", 0.8224, 0.1555, 0.5914], ["La", 0.8594, 0.1728, 0.876], ["O", 0.2082, 0.3356, 0.9672], ["La", 0.8219, 0.9541, 0.9385], ["Ba", 0.5451, 0.7257, 0.6783], ["O", 0.3202, 0.2861, 0.6459], ["La", 0.8019, 0.8862, 0.6197], ["Ba", 0.4404, 0.4996, 0.6128], ["O", 0.6746, 0.1695, 0.7832], ["Ba", 0.1664, 0.6397, 0.8663], ["La", 0.3594, 0.0008, 0.6947], ["Ba", 0.803, 0.1354, 0.6819], ["La", 0.2129, 0.059, 0.9322], ["Ba", 0.9561, 0.8338, 0.8298], ["O", 0.136, 0.8905, 0.7166], ["Ba", 0.2209, 0.258, 0.8373], ["O", 0.3423, 0.7869, 0.7199], ["O", 0.3293, 0.6434, 0.9671], ["Ba", 0.6377, 0.4024, 0.7208], ["O", 0.8314, 0.1586, 0.9639], ["O", 0.5035, 0.0021, 0.9665], ["O", 0.9155, 0.5953, 0.8455], ["O", 0.5849, 0.8174, 0.777], ["O", 0.1797, 0.3312, 0.5892], ["O", 0.9167, 0.0215, 0.7389], ["La", 0.2022, 0.0663, 0.6212], ["O", 0.6356, 0.9665, 0.9095], ["La", 0.6181, 0.9705, 0.8188], ["La", 0.4946, 0.2648, 0.7919], ["O", 0.0174, 0.0024, 0.9661], ["Ba", 0.9437, 0.641, 0.9321], ["La", 0.4004, 0.0499, 0.8665], ["La", 0.8341, 0.5392, 0.6228], ["O", 0.8195, 0.677, 0.5885], ["O", 0.6047, 0.1247, 0.7129], ["O", 0.2698, 0.2616, 0.7846], ["La", 0.6001, 0.1283, 0.62], ["O", 0.797, 0.3143, 0.6417], ["O", 0.4716, 0.966, 0.5879], ["Ba", 0.3611, 0.5195, 0.761], ["O", 0.9971, 0.5013, 0.9654], ["O", 0.8352, 0.3455, 0.9051], ["Ba", 0.9582, 0.3056, 0.7463], ["O", 0.6837, 0.6648, 0.9048], ["La", 0.3685, 0.8147, 0.9357], ["O", 0.7658, 0.9349, 0.847], ["O", 0.3584, 0.1899, 0.5878]]}, "definitions": "The barrier for holes is the channel's valence edge less the insulator's, and that for electrons is the insulator's conduction edge less the channel's. By our own rule, the glass's valence edge passes over one filled level for every 20 anions, which in oxides usually puts it 0.2 to 0.7 eV under the highest, and with nitrogen can put it further. Its conduction edge passes over up to as many empty levels that are spread over fewer than ten atoms.", "notes_on_the_results": {"known_limit": "Against 12 measured cases on GaN and SiC, ten of this method's conduction edges were within about 0.8 eV, as often high as low. MgO's was about 3 eV too low, and that of an oxide of Al and Ti 1.5 eV too high. So a change in the barrier for electrons between insulators was no better than predicting none. "}, "run_times": ["r²SCAN and HSE06 on the channel's crystal (8 atoms): 8 s on 16 vCPUs (Intel Xeon).", "melt, quench and vibrations of the glass with PET-MAD, 6 runs (92 atoms): 1,150 to 1,596 s each on 4 vCPUs (AMD EPYC).", "r²SCAN relaxation of the glass in the DFT code, 6 runs (92 atoms): 134 to 683 s each on 16 vCPUs (AMD EPYC, Intel Xeon).", "levels of the glass in the DFT code, once with HSE06 and twice with dielectric-dependent PBE0, 6 runs (92 atoms): 277 to 799 s each on 16 vCPUs (AMD EPYC, Intel Xeon).", "melt and quench of the insulator on the channel with PET-MAD, 10 runs (265 atoms): 785 to 1,496 s each on 16 vCPUs (AMD EPYC, Intel Xeon).", "r²SCAN relaxation of the stack in the DFT code, 10 runs (361 atoms): 229 to 478 s each on 16 vCPUs (AMD EPYC, Intel Xeon)."]}